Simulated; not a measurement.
{"formula": "RbAlF4", "space_group": "I4/mcm", "property": "band gap", "method": {"name": "HSE06, without phonons or spin–orbit coupling, but for the values that name the coupling", "program": "dft"}, "notes": ["Coordinates of k are in the reciprocal axes of the conventional cell.", "The remaining notes are on the crystal's structure and ground state.", "A real form can lie above another if it is made at high pressure or temperature. DFT can also misrank two forms, as r²SCAN puts rutile above anatase, and hcp Co above bcc."], "values": {"band_gap_eV": 9.39, "gap_type": "indirect, but nearly direct", "valence_top_at": "zone-boundary point k = (0, 0, 1)", "conduction_bottom_at": "Γ", "least_direct_gap_eV": 9.41, "least_direct_gap_at": "Γ", "band_gap_with_spin_orbit_eV": 9.37}, "structure": {"cell": {"a": 11.682, "c": 12.531}, "sites": [["Rb", "4a", 0, 0, 0.25], ["Rb", "16l", 0.1595, 0.6595, 0.1864], ["Al", "4d", 0, 0.5, 0], ["Al", "16k", 0.0767, 0.2077, 0], ["F", "8g", 0, 0.5, 0.1395], ["F", "8h", 0.2808, 0.7808, 0], ["F", "16k", 0.0013, 0.6558, 0], ["F", "16k", 0.0665, 0.8578, 0], ["F", "32m", 0.0795, 0.2091, 0.1404]], "relaxed_in": "r²SCAN", "starting_structure": "a measured one from the Crystallography Open Database"}, "ground_state": {"method": "r²SCAN", "program": "dft", "energy_above_hull_meV_per_atom": 6, "band_gap_eV": 8.06, "magnetic_order": "none"}, "notes_on_the_results": {"notes": ["The gap with spin–orbit coupling is HSE06's, less the 0.02 eV that the coupling takes from the gap in r²SCAN on this structure.", "The remaining notes are on the crystal's structure and ground state.", "The crystal's relaxation began in space group I-4c2 with 60 atoms in the primitive cell, and ended within 0.03 Å of the higher symmetry of space group I4/mcm.", "The crystal lies 6 meV per atom above another structure of this formula, a measured one (COD 1000455) in space group P4/mbm."], "on_the_method": {"known_error": "In our tests on 19 halides to which it gave over 6 eV, HSE06 was 2 eV narrower than the measured gap on average."}}, "run_times": {"this_property": ["HSE06 single point with band energies (60 atoms, 2×2×2 k-mesh, bands at 1 k-point): 26 s on 32 vCPUs (Intel Xeon).", "r²SCAN+SOC single point with band energies (60 atoms, 16 k-points, with a search for the band edges over many further k-points): 89 s on 16 vCPUs (Intel Xeon).", "Together these used 38 vCPU-minutes.", "Of these, the runs added for a study of the band edges with spin–orbit coupling (methods run: r²SCAN+SOC) used 24 vCPU-minutes.", "A calculation may also rest on runs that weren't added for it."]}}